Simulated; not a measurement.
{"formula": "Sc5Sn3Si", "space_group": "P6_3/mcm", "property": "magnetic moments under pressure", "method": {"name": "r²SCAN, from cells of slightly less and more volume with the shape and atoms relaxed, at 0 K", "program": "dft", "known_error": "In our tests of r²SCAN on three strongly magnetic metals, the net moment's fall with pressure was within 12% of the measured one in two of them, but three times too small in YFe₂, and in 29 crystals whose d ln m/d ln V was 1 or more, another meta-GGA found no magnetic order in half, and typically differed by a factor of two in the rest."}, "notes": ["The values leave out spin–orbit coupling."], "caution": "The crystal's structure or ground state is in some doubt; see the notes after the results.", "structure": {"cell": {"a": 8.688, "c": 6.027}, "sites": [["Sc", "4d", "1/3", "2/3", 0], ["Sc", "6g", 0.2516, 0, 0.25], ["Sn", "6g", 0.6063, 0, 0.25], ["Si", "2b", 0, 0, 0]], "relaxed_in": "r²SCAN", "starting_structure": "a guess, made by putting other elements into another crystal's structure, and relaxing or resizing it with learned potentials"}, "values": {"log_moment_slope_with_log_volume": 2.42, "hydrostatic_bulk_modulus_GPa": 76.2}, "ground_state": {"method": "r²SCAN", "program": "dft", "energy_above_hull_meV_per_atom": 0, "magnetic_order": "antiferromagnetic"}, "notes_on_the_results": {"notes": ["With 2% less and more volume (steps of 0.02 in ln V), and the shape and atoms relaxed, in the same magnetic order, the pressure changes by +1.59 and −1.46 GPa, which is a bulk modulus of 76.2 GPa. Each 1% of volume changes a by 0.29% and c by 0.41%.", "The integral of the spin density's size, which is 0.10 μB per atom, changes by −4.87% when squeezed and by +4.80% when stretched, so d ln m/d ln V is 2.42.", "The remaining notes are on the crystal's structure and ground state.", "DFT often gives a metal weak moments that the real one lacks, so this one's may not be real."]}, "run_times": {"this_property": ["r²SCAN relaxation in a fixed cell, 6 runs (36 atoms, 120 k-points, spin-polarised): from 1.7 min (1 step) to 4.3 min (4 steps) on 16 vCPUs (Intel Xeon), summing to 19 min."]}}